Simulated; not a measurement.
{"formula": "Sc4HfZr3N8", "space_group": "R-3m", "property": "relaxed structure and formation energy", "method": {"name": "r²SCAN", "program": "dft", "known_error": "On compounds other than oxides and halides in our tests, it missed measured formation enthalpies by 0.06 eV per atom and volumes by 1.6% on average. Its competing phases and elements may have used any of our builds. Put on one zero, their energies agreed within 0.13 meV per atom in nine of ten, but about one magnetic run in fifty ended in another state."}, "notes": ["A learned potential took the relaxation's first steps, and DFT finished it. No distortion of lower symmetry was looked for, except any that an order of spins or orbitals brings, so the crystal may be unstable against one.", "The values with spin–orbit coupling rest on a further run, with no atom moved. All the others leave it out.", "The hull is built from a list of measured and predicted phases of these elements, in the same method. Most of those were relaxed by a learned potential and then loosely by DFT, which in a few left the potential's cell as it was.", "In our tests the cohesive energies of 22 transition metals missed by 0.4 eV per atom on average, and a compound carries its elements' errors in proportion.", "The states at the Fermi level are averaged over about 0.1 eV.", "A label such as Sc1 counts that element's sites, in the structure's order.", "The formation energy is relative to hcp Sc (ferromagnetic in r²SCAN, unlike the real metal; the moments lower that metal by about 40 meV per Sc atom), hcp Hf, ω-Zr (lower in r²SCAN than its usual form) and N₂ molecules.", "Our list of phases has no other structure of this formula, so none was compared."], "values": {"formation_energy_eV_per_atom": -2.099, "energy_above_hull_meV_per_atom": 10, "cohesive_energy_eV_per_atom": 6.96, "band_gap_eV": 0.0, "states_at_fermi_level_per_eV_per_atom": 0.24, "unenhanced_sommerfeld_coefficient_mJ_per_K2_per_mol_of_atoms": 0.57, "density_g_per_cm3": 6.63, "volume_Å3_per_atom": 11.65, "magnetic_order": "none", "formation_energy_with_spin_orbit_eV_per_atom": -2.098, "band_gap_with_spin_orbit_eV": 0.0, "states_at_fermi_level_with_spin_orbit_per_eV_per_atom": 0.24, "dimensions_of_bonding": 3, "is_polar": false, "nearest_neighbours_Å": {"Hf–N": 2.25, "Sc–N": 2.26, "Zr–N": 2.27}, "neighbours": {"Sc1": "6 N at 2.29 Å, 6 Sc at 3.21 Å and 6 Zr at 3.21 Å [ScN₆ octahedron]", "Sc2": "6 N at 2.26 Å, 6 Sc at 3.21 Å, 4 Zr at 3.21 Å and 2 Hf at 3.21 Å [ScN₆ octahedron]", "Hf": "6 N at 2.25 Å, 6 Zr at 3.21 Å and 6 Sc at 3.21 Å [HfN₆ octahedron]", "Zr": "6 N at 2.27 Å, 2 Hf at 3.21 Å, 4 Zr at 3.21 Å and 6 Sc at 3.21 Å [ZrN₆ octahedron]", "N1": "3 Sc at 2.26 Å and 3 Zr at 2.27 Å", "N2": "1 Hf at 2.25 Å, 3 Sc (2 at 2.26 and 1 at 2.29 Å) and 2 Zr at 2.27 Å"}, "lowest_mixture_of_other_formulas": [{"formula": "ScZrN2", "space_group": "P4/mmm", "share_of_atoms": 0.688, "formation_energy_eV_per_atom": -2.106, "structure_is_from": "OQMD"}, {"formula": "Sc5Hf3N8", "space_group": "R-3m", "share_of_atoms": 0.25, "formation_energy_eV_per_atom": -2.153, "structure_is_from": "Alexandria"}, {"formula": "HfZrN2", "space_group": "P6_3/mmc", "share_of_atoms": 0.062, "formation_energy_eV_per_atom": -1.97, "structure_is_from": "Alexandria"}], "energy_above_that_mixture_meV_per_atom": 10}, "structure": {"cell": {"a": 6.41, "c": 15.71}, "sites": [["Sc", "3a", 0, 0, 0], ["Sc", "9e", 0.5, 0, 0], ["Hf", "3b", 0, 0, 0.5], ["Zr", "9d", 0.5, 0, 0.5], ["N", "6c", 0, 0, 0.2502], ["N", "18h", 0.1651, 0.8349, 0.5828]], "relaxed_in": "r²SCAN", "before_relaxation": {"source": "a calculated one from the Alexandria database", "space_group": "R-3m", "cell": {"a": 6.439, "c": 15.811}, "sites": [["Sc", "3a", 0, 0, 0], ["Sc", "9e", 0.5, 0, 0], ["Hf", "3b", 0, 0, 0.5], ["Zr", "9d", 0.5, 0, 0.5], ["N", "6c", 0, 0, 0.2509], ["N", "18h", 0.1645, 0.8355, 0.5831]]}}, "notes_on_the_results": {"notes": ["Through its 6 N, Sc1 shares edges with 6 Sc and 6 Zr, and corners with 6 Hf. Through its 6 N, Sc2 shares edges with 6 Sc, 2 Hf and 4 Zr, and corners with 6 Zr. Through its 6 N, Hf shares edges with 6 Sc and 6 Zr, and corners with 6 Sc. Through its 6 N, Zr shares edges with 6 Sc, 2 Hf and 4 Zr, and corners with 6 Sc.", "No lower state came from starting with parallel spins."]}, "run_times": {"relaxation_and_ground_state": ["The learned potential PET-MAD, first guess at the structure, which DFT may not use (16 atoms): 15 s on 4 vCPUs (AMD EPYC).", "r²SCAN single point, 4 runs (16 atoms): from 10 s (6×6×6 k-mesh, light settings) to 19 s (6×6×6 k-mesh, spin-polarised, light settings) on 4 vCPUs (AMD EPYC), summing to 59 s.", "r²SCAN single point (16 atoms, 11×11×11 k-mesh): 11 s on 16 vCPUs (AMD EPYC).", "r²SCAN relaxation (16 atoms, 6×6×6 k-mesh, 4 steps): 10 s on 16 vCPUs (AMD EPYC).", "r²SCAN single point with band energies (16 atoms, 6×6×6 k-mesh, bands at 116 k-points): 11 s on 16 vCPUs (AMD EPYC).", "r²SCAN single point with density of states (16 atoms, 5×5×5 k-mesh, 10×10×10 k-mesh for the density of states): 11 s on 16 vCPUs (AMD EPYC).", "r²SCAN+SOC single point with density of states (16 atoms, 5×5×5 k-mesh, 10×10×10 k-mesh for the density of states): 31 s on 16 vCPUs (AMD EPYC).", "Together these used 25 vCPU-minutes."]}}